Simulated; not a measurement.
{"formula": "Ba2TiSnO6", "space_group": "Fm-3m", "property": "point defect", "of": {"defect": "Al on Sn's site"}, "method": {"name": "r²SCAN supercell at one k-point, searched from several starting structures in PBEsol, relaxed in VASP, given its energies by single points in our DFT code, corrected for its size, and set against HSE06's band edges", "program": "VASP 6.6.1 for the supercells' structures, with our DFT code for their energies, our DFT code for the band edges and the permittivity, and pydefect 0.10.1 for the correction", "known_error": "Twenty-four acceptors' levels were 0.26 eV from measured ones on average, and mostly too deep; formation energies were 0.5 eV off for Schottky and Frenkel pairs, nearly all in halides, and a like calculation of neutral oxygen vacancies was 0.8 eV off. All those tests but the oxygen vacancies' had VASP's energies for the supercells, and not our DFT code's. The cells weren't relaxed again in our DFT code, which would usually change the energies only slightly."}, "notes": ["The remaining notes are on the crystal's structure and ground state.", "In a wide-gap oxide of Ti, V, Nb, Ta, Mo or W, the gap in r²SCAN is typically 0 to 15% below the measured edge of absorption, by our tests."], "values": {"host_band_gap_eV": 4.48, "stable_charges": [2, 1, -1], "further_charges_may_be_stable": true, "transition_levels": [{"charges": "+2/+1", "above_valence_band_eV": null, "below_conduction_band_eV": null}, {"charges": "+1/-1", "above_valence_band_eV": 0.97, "below_conduction_band_eV": 3.51}], "formation_energy_with_fermi_level_at_valence_band_top_eV": {"+2": null, "+1": null, "-1": 2.69}, "formation_energy_with_fermi_level_in_mid_gap_eV": 0.45, "growth_for_these_energies": {"favours_the_defect": "most", "chemical_potentials_from_elements_at_0_K_eV": {"Al": -7.01, "Sn": -4.18}, "in_equilibrium_with": ["O₂ gas at 1000 K and 1 bar", "solid BaTiO₃ from the Materials Project", "solid BaAl₂O₄ from the Materials Project", "solid Ba₂TiO₄ from the Materials Project"]}, "unpaired_electrons": {"+2": 1, "+1": null, "-1": 0}}, "structure": {"cell": {"a": 8.124}, "sites": [["Ba", "8c", 0.25, 0.25, 0.25], ["Ti", "4a", 0, 0, 0], ["Sn", "4b", 0.5, 0.5, 0.5], ["O", "24e", 0.2441, 0, 0]], "relaxed_in": "r²SCAN", "starting_structure": "a calculated one from the Alexandria database"}, "ground_state": {"method": "r²SCAN", "program": "our DFT code", "energy_above_hull_meV_per_atom": 0, "magnetic_order": "none"}, "notes_on_the_results": {"notes": ["Charges from +3 to −1 were calculated, in a supercell of 60 atoms whose images lie 9.9 Å apart. There, at one mean-value k-point, away from Γ, VASP relaxed 17 defect structures with PBEsol, and then, with r²SCAN, the best at each charge that the defect held. A relaxation stops, often at its first step in the second functional, once it is predicted to gain under 4 meV more in the first or 8 meV in the second, and that gain is counted. One that runs out of steps may have up to 50 meV left. The size correction (after Kumagai and Oba) uses a static permittivity of 30.", "Aligned by the mean electrostatic potential, HSE06's valence-band top lies 0.78 eV below r²SCAN's, and its conduction-band bottom 0.34 eV above r²SCAN's, whose gap is 3.37 eV with the supercell's settings. These values leave out spin–orbit coupling, which hardly changes the ground state's gap. Unless it is said below, a deep level stays put while those edges move, so its depth changes by that edge's shift.", "The formation energies and levels are from single points in our DFT code with r²SCAN, at the same k-point, on the structures that VASP relaxed: the perfect cell's and the defect's at charges of +3, +2, +1, 0 and −1, and also as the trapped hole distorts it. The elements' energies are our DFT code's too, as the chemical potentials are. The structures, the spins, the orbitals that decide which states count and the relaxation that follows a capture are VASP's. So are r²SCAN's own gap and band edges above.", "The level (+1/−1) takes more than one electron at once (negative U), and there the charge 0 lies 0.15 eV higher with its hole self-trapped (and its self-interaction taken out). It isn't clear whether one of its orbitals shifts with a band edge from r²SCAN to HSE06, which leaves its level (+3/+2) and its level (+2/+1) unsettled.", "At a charge of −1, it has 6 O at 2.01 Å, where Sn had 6 O at 2.08 Å. At a charge of +1, it has 6 O at 1.81 to 2.10 Å, where Sn had 6 O at 2.08 Å, and lies 0.3 Å off the site, and 2 O atoms have moved 0.7 Å towards the defect's site, and two O have formed a bond of 1.55 Å. At a charge of +2, with one unpaired electron and 35% of the atoms' spin on two O, it has 6 O at 1.80 to 2.08 Å, where Sn had 6 O at 2.08 Å, and lies 0.4 Å off the site, and 2 O atoms have moved 0.7 to 0.8 Å towards the defect's site, and two O have formed a bond of 1.51 Å. At a charge of +3, with four unpaired electrons and 69% of the atoms' spin on six O, it has 6 O at 1.92 Å, where Sn had 6 O at 2.08 Å.", "The following capture's numbers are only for information, and aren't settled, since one of its two states is never stable. At a charge of 0 the defect can capture an electron from the conduction-band bottom, which frees 3.66 eV. The atoms then move, and give 1.30 eV to phonons, so the emission peaks at 2.36 eV. Of that relaxation, 0.44 eV is the correction for the cell's size, mostly for the ions' polarisation beyond it. The motion and its forces are only those within the cell. By the forces that set off that motion, the phonons' mean energy is 49 meV, and so the Huang–Rhys factor is 27. That makes the band 0.59 eV wide at half its height in the cold, and 0.69 eV at 300 K. The two states' parabolas cross 1.1 eV up, which is the classical barrier to capture without light. Any error in HSE06's gap passes into these energies. This capture is at the level (0/−1), 0.82 eV above the valence-band top and 3.66 eV below the conduction-band bottom. That isn't among the levels above, since the state at a charge of 0 misses being stable by 0.15 eV where it comes nearest. In that state the hole traps itself. It is shared by two O, which close from 2.84 to 2.52 Å and hold 42% of its orbital each.", "At a charge of +3 the last hole lies on the host, is repelled by the defect, and is bound by less than the valence-band top moves from r²SCAN to HSE06, so that charge isn't counted. Whether a charge more positive than +2 is stable isn't known, since that turns on an energy that this method can't give.", "With the Fermi level at the valence-band top, the formation energy is 1.87 eV at a charge of 0. By these runs that charge is never stable.", "O₂ is taken as no richer than at 1000 K and 1 bar, and all else is at 0 K. With the Fermi level less than 1.79 eV below the conduction-band bottom its energy is below zero, so it would form until it had pushed the Fermi level back.", "Each charge's spin was chosen at a k-point that splits degenerate levels, and in PBEsol unless another came close there, so a higher one may be the true one. This Al has no valence electron left to give once the defect's charge is −1, so at +1 the further holes are on the host's atoms. Only the nearest neighbours are listed, so longer bonds may be left out. In such a compound of Ti, HSE06's gap may be too wide as well as too narrow, and the levels' depths err with it. The edges' error also passes into the formation energies of charged states, and of those with a shallow or localised carrier.", "With two or more holes, this defect may have a lower structure than the search found, since two O atoms can then bond, and not every pair was tried. So the values that this is likeliest to change aren't given, and the others are for the structures that were found.", "At one or more charges, the potentials at the distant atoms, on which the correction for the supercell's size is aligned, disagree among themselves. So that correction is unusually uncertain there, and the values that it's likeliest to spoil aren't given."]}, "run_times": {"this_property": ["Our DFT code, HSE06 single point (10 atoms, 4×4×4 k-mesh): 8 s on 16 vCPUs (AMD EPYC).", "Our DFT code, r²SCAN single point with band energies (10 atoms, 5×5×5 k-mesh, bands at 4 k-points): 8 s on 4 vCPUs (Intel Xeon).", "Our DFT code, r²SCAN DFPT Γ-point phonons, permittivity and Born charges with their ground state (10 atoms, 4×4×4 k-mesh, further k-points of its own for the field's response): 24 s on 4 vCPUs (AMD EPYC).", "pydefect, finite-size charge corrections, 27 runs: 1 to 3 s each on 4 vCPUs (AMD EPYC), summing to 44 s.", "Our DFT code, r²SCAN single point, 7 runs (60 atoms, 1 k-point): from 5 s to 2.7 min (spin-polarised, charged cell) on 4 vCPUs (Intel Xeon), summing to 7.6 min.", "Our DFT code, r²SCAN single point with band energies (10 atoms, 5×5×5 k-mesh, bands at 16 k-points): 13 s on 4 vCPUs (Intel Xeon).", "Its runs, timed or not, include those on the perfect crystal, and any on an element, but not those behind its hull of competing phases."]}}